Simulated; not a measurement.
{"formula": "LaP3O9", "space_group": "C222_1", "property": "lattice thermal conductivity", "of": {"temperature_K": 300}, "method": {"name": "harmonic phonons by finite displacements in r²SCAN", "program": "Our DFT code for the forces and phonopy 4.13 for the interpolation, with our own scripts for the force constants and sums", "known_error": "In our tests of r²SCAN, 11 of 136 crystals with a measured structure had an imaginary mode, and in 7 crystals whose lowest mode was at 20i to 73i cm⁻¹, VASP's lay within 9 cm⁻¹ of it."}, "notes": ["Wavevectors q are in the reciprocal axes of the conventional cell.", "The remaining notes are on the crystal's structure and ground state.", "The gap in r²SCAN is typically 20 to 30% too narrow, by our tests."], "caution": "The crystal's structure or ground state is in some doubt; see the notes after the results.", "values": {"conductivity_W_per_m_K": null}, "structure": {"cell": {"a": 8.678, "b": 11.314, "c": 7.424}, "sites": [["La", "4a", 0.1267, 0, 0], ["P", "4a", 0.7475, 0, 0], ["P", "8c", 0.0075, 0.3262, 0.451], ["O", "4b", 0, 0.3768, 0.25], ["O", "8c", 0.0231, 0.1976, 0.0438], ["O", "8c", 0.1384, 0.3916, 0.96], ["O", "8c", 0.15, 0.3725, 0.5356], ["O", "8c", 0.1563, 0.0194, 0.6658]], "relaxed_in": "r²SCAN", "starting_structure": "a measured one from the Crystallography Open Database"}, "ground_state": {"method": "r²SCAN", "program": "our DFT code", "energy_above_hull_meV_per_atom": 0, "magnetic_order": "none"}, "notes_on_the_results": {"notes": ["No conductivity was calculated, since the Boltzmann equation needs every phonon to be real.", "There are imaginary modes at 1 of the 7 wavevectors that were calculated. The lowest calculated mode is 17i cm⁻¹ at q = (1/3, 0, 0). It has 73% of its kinetic energy on O, 17% on P and 10% on La. O moves furthest. So the crystal would probably distort at 0 K, unless zero-point motion prevents it. Heat can make such a structure stable, which harmonic phonons can't show.", "The remaining notes are on the crystal's structure and ground state.", "Learned potentials relaxed some other structures of this formula and put them higher, and DFT didn't calculate them, so one may still be lower."]}, "run_times": {"this_property": ["Our DFT code, r²SCAN single point, 2 runs (26 atoms): 24 s (32 k-points) and 31 s (36 k-points) on 4 vCPUs (AMD EPYC).", "Our DFT code, r²SCAN single point, 202 runs: from 8 s (26 atoms, 32 k-points) to 75 s (156 atoms, 6 k-points) on 16 vCPUs, summing to 76 min.", "Our DFT code, r²SCAN DFPT permittivity and Born charges with their ground state (26 atoms, 36 k-points, further k-points of its own for the field's response): 26 s on 4 vCPUs (AMD EPYC).", "phonopy, phonon spectrum and thermal properties from given force constants (26 atoms): 5 s on 4 vCPUs (AMD EPYC).", "phonopy, phonon density of states from given force constants (26 atoms): 3 s on 4 vCPUs (AMD EPYC).", "Together these used 20 vCPU-hours."]}}